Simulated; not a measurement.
{"formula": "Y5Pd2Te", "space_group": "I4/mcm", "property": "orbital make-up of the electronic states", "method": {"name": "r²SCAN, with Löwdin's projections of the states", "program": "our DFT code", "known_error": "In our tests on 61 crystals, our DFT code and VASP agreed within 0.05 eV on a centre and 1 point on a share nine times in ten, but another choice of orbitals often changes a share by 10 to 60% of itself, and typically moves a centre by 0.1 eV, or by 0.3 for an early metal's d and 0.7 for a metal's p."}, "notes": ["Our DFT code projects the states on free atoms' orbitals, made orthogonal by Löwdin's method, and our own script averages over energy, so counts and shares are approximate.", "A shell's centre is the mean energy of the middle 80% of its filled states, over all its element's atoms, and its marks are the means around their 10% and 90% points. Its count includes its share of the bonds, so a formally empty shell has one too.", "Energies are from the Fermi level, and states are counted down to −12 eV, or −17 for Y 4d, Te 5s and Te 5p. A shell may have gaps between its marks, so its centre is a mean and needn't be a level. Weight in a distant band can pull a mark far out, and the centre too.", "Densities of states are of both spins, and are converged to about 5%, except beside narrow peaks and in dips. Those at the Fermi level are averaged over about 0.1 eV, so beside a steep edge they take in its tail.", "The rest of the states lies in shells that aren't named, such as most elements' outer s, or in no orbital, as between the atoms. Most metals' empty p shells aren't projected on, so their neighbours' counts and shares take in part of that weight.", "The d shell of Y is wide enough to take in part of the neighbours' states, so its weight in the filled states and at the Fermi level can be too high.", "These states are calculated without spin–orbit coupling, which would split Te 5p."], "structure": {"cell": {"a": 7.874, "c": 13.346}, "sites": [["Y", "4c", 0, 0, 0], ["Y", "16l", 0.1543, 0.6543, 0.1402], ["Pd", "8h", 0.3621, 0.8621, 0], ["Te", "4a", 0, 0, 0.25]], "relaxed_in": "r²SCAN", "starting_structure": "a calculated one from the Alexandria database"}, "values": {"filled_shells": {"Y 4d": {"electrons_per_atom": 2.0, "centre_eV": -1.87, "lower_mark_eV": -4.6, "upper_mark_eV": -0.2}, "Pd 4d": {"electrons_per_atom": 9.2, "centre_eV": -3.56, "lower_mark_eV": -4.1, "upper_mark_eV": -3.0}, "Te 5s": {"electrons_per_atom": 1.6, "centre_eV": -12.67, "lower_mark_eV": -12.7, "upper_mark_eV": -11.5}, "Te 5p": {"electrons_per_atom": 4.4, "centre_eV": -4.52, "lower_mark_eV": -5.3, "upper_mark_eV": -2.6}}, "states_at_the_fermi_level_per_eV_per_atom": 0.78, "mean_states_per_eV_per_atom_in_ranges_from_the_fermi_level": {"−1.5 to 0 eV": 0.7, "−0.3 to 0 eV": 0.77, "0 to 0.3 eV": 0.86, "0 to 1.5 eV": 1.12}, "shares_at_the_fermi_level_percent": {"Y 4d": 74, "Pd 4d": 5, "Te 5p": 2, "Te 5s": 1, "the rest": 19}, "states_at_the_fermi_level_per_eV_per_atom_of_its_element": {"Y 4d": 0.92, "Pd 4d": 0.15, "Te 5s": 0.031, "Te 5p": 0.11}}, "ground_state": {"method": "r²SCAN", "program": "our DFT code", "energy_above_hull_meV_per_atom": 32, "magnetic_order": "none"}, "notes_on_the_results": {"notes": ["Within 1.5 eV of the Fermi level the density of states, per eV and atom and averaged over about 0.1 eV, is highest (1.26) at +0.50 eV. Within 1.5 eV of the Fermi level it is lowest (0.41) at the lower end of that range."]}, "run_times": {"this_property": ["Our DFT code, r²SCAN single point with density of states (16 atoms, 6×6×6 k-mesh, 10×10×10 k-mesh for the density of states): 28 s on 16 vCPUs (AMD EPYC)."]}}